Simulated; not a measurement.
{"formula": "Li4La3Ge4", "space_group": "Immm", "property": "Bader charges", "method": {"name": "r²SCAN, with Bader's analysis of the density", "program": "our DFT code", "known_error": "In our tests on over 100 crystals, our DFT code's and VASP's mean charges of an element differed by 0.01 e in the median, and by about 0.3 e at most, in perchlorates, where our DFT code's match a calculation with all the electrons."}, "notes": ["Sites are numbered by element in the order of the structure's list, and are given only where an element's atoms differ by 0.05 e or more.", "A Bader charge is not an oxidation state: in a salt it's usually smaller, and in an alloy it also counts how the atoms share the space.", "Our own script averages the atoms' charges, and gives any maximum of the density on a bond between two like atoms of a non-metal or metalloid to those atoms.", "Electrons between the atoms, as in an electride, count as an atom's unless the density has a maximum there."], "values": {"mean_charges_e": {"Li": 0.84, "La": 1.42, "Ge": -1.9}, "charges_of_unlike_sites_e": {"La1": 1.48, "La2": 1.38, "Ge1": -1.57, "Ge2": -2.23}, "mean_basin_volumes_Å3": {"Li": 3.7, "La": 24.6, "Ge": 37.1}}, "structure": {"cell": {"a": 4.52, "b": 6.971, "c": 15.028}, "sites": [["Li", "8l", 0, 0.3101, 0.3291], ["La", "2a", 0, 0, 0], ["La", "4j", 0.5, 0, 0.3668], ["Ge", "4h", 0, 0.1802, 0.5], ["Ge", "4i", 0, 0, 0.2129]], "relaxed_in": "r²SCAN", "starting_structure": "a measured one from the Crystallography Open Database"}, "ground_state": {"method": "r²SCAN", "program": "our DFT code", "energy_above_hull_meV_per_atom": 0, "magnetic_order": "none"}, "run_times": {"this_property": ["Our DFT code, r²SCAN single point with Bader charges (11 atoms, 432 k-points): 13 s on 16 vCPUs (AMD EPYC)."]}}